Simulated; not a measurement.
{"formula": "Sn2S3", "space_group": "Pnma", "property": "relaxed structure and ground state", "method": {"name": "MS2", "program": "VASP 6.6.1", "in_general": "The crystal is relaxed with density functional theory in VASP, a plane-wave PAW code, using MS2, a meta-GGA functional, with spin. DFT starts from a learned potential's guess (PET-MAD or PET-OMat) where that lies near the starting structure, and from the starting structure too where the guess goes far. A few collinear magnetic orders are tried wherever a moment survives, and the relaxation keeps the starting symmetry unless such an order lowers it. All this is at 0 K, for perfectly ordered crystals, without zero-point energy, spin–orbit coupling, a Hubbard U or long-range dispersion forces. VASP gives the energies, forces and stresses, and our own optimiser moves the atoms and the cell, with the stress corrected for the finite cutoff. In our tests, runs on one structure settled in states up to 0.17 eV per atom apart, and volumes were up to 8% too small."}, "structure": {"cell": {"a": 9.101, "b": 3.745, "c": 14.248}, "sites": [["Sn", "4c", 0.0282, 0.25, 0.1653], ["Sn", "4c", 0.1601, 0.25, 0.551], ["S", "4c", 0.0198, 0.25, 0.3947], ["S", "4c", 0.1671, 0.25, 0.9962], ["S", "4c", 0.2799, 0.25, 0.7095]], "relaxed_in": "MS2", "starting_structure": "a measured one from the Crystallography Open Database", "before_relaxation": {"space_group": "Pnma", "cell": {"a": 8.878, "b": 3.751, "c": 14.02}, "sites": [["Sn", "4c", 0.0149, 0.25, 0.1694], ["Sn", "4c", 0.1649, 0.25, 0.552], ["S", "4c", 0.0195, 0.25, 0.3936], ["S", "4c", 0.1612, 0.25, 0.9952], ["S", "4c", 0.2863, 0.25, 0.7125]]}}, "values": {"volume_Å3_per_atom": 24.28, "density_g_per_cm3": 4.56, "formation_energy_eV_per_atom": -0.462, "band_gap_eV": 0.97, "least_direct_gap_eV": 1.07, "magnetic_order": "none"}, "measured": ["Measured at an unlisted temperature: a = 8.878 Å, b = 3.751 Å and c = 14.020 Å (Kniep et al., Acta Crystallographica B, 1982; COD 9011236). The relaxed volume is 4.0% larger. In the measured cell, the relaxed fractional coordinates put every atom within 0.14 Å of its measured place."], "notes_on_the_results": {"notes": ["Relaxed Sn₂S₃: space group Pnma, 20 atoms in the primitive cell, 24.28 Å³ per atom, 4.56 g/cm³", "Neighbours: Sn1 has 4 S (2 at 2.64, 1 at 2.72 and 1 at 3.27 Å) [SnS₃ trigonal pyramid; 2 more S at 3.46 Å]. Sn2 has 6 S (1 at 2.51, 3 at 2.57 and 2 at 2.60 Å) [SnS₆ octahedron, angles 87 to 94°]. S1 has 4 Sn (1 at 2.57, 2 at 2.60 and 1 at 3.27 Å). S2 has 3 Sn (2 at 2.57 and 1 at 2.72 Å). S3 has 3 Sn (1 at 2.51 and 2 at 2.64 Å). The shortest Sn–Sn distance is 3.75 Å.", "The strongest bonds, judged by their lengths, form chains, and the shortest contact between those is Sn–S at 3.27 Å.", "Formation energy: −0.462 eV per atom, from white Sn (space group I4_1/amd; MS2 puts this form 43 meV per atom lower than grey Sn) and orthorhombic S₈ (space group Fddd).", "Magnetism: no moments survive from a start with parallel spins.", "Band gap (MS2): 0.97 eV, indirect, from a point near k = (0.13, 0, 0) to the zone-boundary point k = (0, 0.5, 0.5). The least direct gap is 1.07 eV, at a point near k = (0.13, 0, 0.33). Here k is in the reciprocal axes of the conventional cell."]}, "run_times": {"this_calculation": ["VASP, MS2 single point (20 atoms, 12 k-points, spin-polarised, light settings): 10 min on 4 vCPUs (AMD EPYC).", "The learned potential PET-OMat, finite-difference Hessian to precondition DFT's relaxation, 2 runs (20 atoms): 7 to 10 s each on 4 vCPUs.", "VASP, MS2 relaxation, 2 runs (20 atoms): 18 min (12 k-points, 10 steps) and 41 min (48 k-points, 6 steps) on 16 vCPUs.", "VASP, MS2 single point with band energies (20 atoms, 20 k-points, bands at 226 k-points): 58 min on 16 vCPUs (AMD EPYC).", "Together these used 32 vCPU-hours."]}}